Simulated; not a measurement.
{"formula": "SrAl2O4", "space_group": "P6_3", "property": "relaxed structure and formation energy", "method": {"name": "r²SCAN", "program": "dft", "known_error": "On oxides and halides in our tests, it missed measured formation enthalpies by 0.07 eV per atom and volumes by 1% on average. Its competing phases and elements may have used one too. Put on one zero, their energies agreed within 0.13 meV per atom in nine of ten, but about one magnetic run in fifty ended in another state."}, "notes": ["A learned potential took the relaxation's first steps, and DFT finished it. No distortion of lower symmetry was looked for, except any that an order of spins or orbitals brings, so the crystal may be unstable against one.", "The hull is built from a list of measured and predicted phases of these elements, in the same method. Most of those were relaxed by a learned potential and then loosely by DFT, which in a few left the potential's cell as it was.", "A label such as Sr1 counts that element's sites, in the structure's order.", "The formation energy is relative to fcc Sr (ferromagnetic in r²SCAN, unlike the real metal; the moments lower that metal by about 8 meV per Sr atom), fcc Al and O₂ molecules.", "A real form can lie above another if it is made at high pressure or temperature. DFT can also misrank two forms, as r²SCAN puts rutile above anatase, and hcp Co above bcc.", "The gap in r²SCAN is typically 20 to 30% too narrow, by our tests."], "values": {"formation_energy_eV_per_atom": -3.316, "energy_above_hull_meV_per_atom": 7, "cohesive_energy_eV_per_atom": 6.22, "band_gap_eV": 4.8, "gap_is_direct": true, "least_direct_gap_eV": 4.8, "density_g_per_cm3": 3.55, "volume_Å3_per_atom": 13.74, "magnetic_order": "none", "dimensions_of_bonding": 3, "is_polar": true, "nearest_neighbours_Å": {"Al–O": 1.75, "Sr–O": 2.45}, "neighbours": {"Sr1": "9 O (3 at 2.57 and 6 at 2.95 Å)", "Sr2 and Sr3": "6 O at 2.45 to 2.73 Å [more O from 3.46 Å]", "Al1 and Al2": "4 O at 1.75 to 1.77 Å [AlO₄ tetrahedron, angles 103 to 116°]", "O1": "2 Al at 1.77 Å (129° apart) and 2 Sr at 2.64 and 2.73 Å", "O2 and O3": "2 Al at 1.75 to 1.76 Å (124 to 140° apart) and 2 Sr (1 at 2.45 to 2.57 and 1 at 2.95 Å)", "O4": "2 Al at 1.75 Å (120° apart) and 1 Sr at 2.52 Å"}, "shortest_distances_of_other_pairs_Å": {"Al–Al": 3.04, "Sr–Al": 3.19, "Sr–Sr": 3.88}, "lowest_mixture_of_other_formulas": [{"formula": "Sr2Al6O11", "space_group": "Pnnm", "share_of_atoms": 0.543, "formation_energy_eV_per_atom": -3.332, "structure_is_from": "the Materials Project"}, {"formula": "Sr3Al4O9", "space_group": "P-1", "share_of_atoms": 0.457, "formation_energy_eV_per_atom": -3.296, "structure_is_by_analogy": true}], "energy_above_that_mixture_meV_per_atom": 0}, "measured": ["Measured on SrAl2O4 (P21): band gap 6.5 eV.", "Measured on SrAl2O4 (P21): formation enthalpy -554.98 kcal/mol, or -3.438 eV/atom (298 K).", "Measured on SrAl2O4 (P21): formation enthalpy -2325 kJ/mol (298 K, Barin's thermochemical tables).", "Measured on SrAl2O4 (P21): optical gap 6.5 eV (onset of fundamental absorption in VUV spectra).", "Measured: volume 13.96 Å³/atom (diffraction)."], "structure": {"cell": {"a": 8.905, "c": 8.401}, "sites": [["Sr", "2a", 0, 0, 0], ["Sr", "2b", "1/3", "2/3", 0.0163], ["Sr", "2b", "1/3", "2/3", 0.478], ["Al", "6c", 0.016, 0.3391, 0.3122], ["Al", "6c", 0.0201, 0.3364, 0.7045], ["O", "6c", 0.0935, 0.5514, 0.2397], ["O", "6c", 0.0948, 0.3677, 0.5079], ["O", "6c", 0.1113, 0.231, 0.2202], ["O", "6c", 0.2081, 0.418, 0.8214]], "relaxed_in": "r²SCAN", "before_relaxation": {"source": "a calculated one from the Materials Project", "space_group": "P6_3", "cell": {"a": 8.893, "c": 8.379}, "sites": [["Sr", "2a", 0, 0, 0], ["Sr", "2b", "1/3", "2/3", 0.0177], ["Sr", "2b", "1/3", "2/3", 0.4803], ["Al", "6c", 0.0157, 0.339, 0.3136], ["Al", "6c", 0.0199, 0.3363, 0.7063], ["O", "6c", 0.0933, 0.5512, 0.2414], ["O", "6c", 0.0941, 0.3675, 0.5095], ["O", "6c", 0.1112, 0.231, 0.2223], ["O", "6c", 0.208, 0.4181, 0.8228]]}}, "notes_on_the_results": {"notes": ["Through its 9 O, Sr1 shares faces with 2 Sr, edges with 6 Al, and corners with 3 Sr and 6 Al. Through its 6 O, Sr2 shares a face with 1 Sr, and corners with 12 Al. Through its 6 O, Sr3 shares a face with 1 Sr, edges with 3 Al, and corners with 3 Sr (Sr–O–Sr 145°) and 6 Al. Through its 4 O, Al1 shares edges with 2 Sr, and corners with 3 Sr and 4 Al (Al–O–Al 120 to 140°). Through its 4 O, Al2 shares an edge with 1 Sr, and corners with 5 Sr and 4 Al (Al–O–Al 120 to 140°).", "The crystal lies 7 meV per atom above another structure of this formula, a measured one (COD 2002284) in space group P2_1. That structure has a formation energy of −3.323 eV per atom and 13.7 Å³ per atom, and is listed with 28 atoms in its primitive cell. On its own mesh of k-points, that structure's gap is 4.9 eV in r²SCAN.", "The relaxed crystal is itself among the listed phases, one from the Materials Project, and the Materials Project or the COD lists a sample in its space group.", "No moments survive from a start with parallel spins.", "The band gap is direct, at Γ."]}, "run_times": {"relaxation_and_ground_state": ["The learned potential PET-MAD, first guess at the structure, which DFT may not use (42 atoms): 18 s on 4 vCPUs (Intel Xeon).", "r²SCAN single point, 2 runs (42 atoms): 18 s (3×3×3 k-mesh, spin-polarised) and 18 s (5×5×5 k-mesh) on 16 vCPUs (AMD EPYC).", "r²SCAN relaxation (42 atoms, 3×3×3 k-mesh, 3 steps): 10 s on 16 vCPUs (AMD EPYC).", "r²SCAN single point with band energies (42 atoms, 3×3×3 k-mesh, bands at 47 k-points): 32 s on 16 vCPUs (AMD EPYC).", "r²SCAN single point with band energies (42 atoms, 3×3×3 k-mesh, bands at 3 k-points): 26 s on 4 vCPUs (AMD EPYC).", "Together these used 24 vCPU-minutes."]}}